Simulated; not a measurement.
{"formula": "C5H6N3NaO7", "space_group": "P2_1/m", "property": "effective masses", "method": {"name": "r²SCAN+rVV10 without spin–orbit coupling or phonons, as the bare bands' conductivity masses, averaged over each edge's carriers at 300 K", "program": "The DFT code and BoltzTraP2 26.3.1"}, "notes": ["A carrier's mass is the harmonic mean over directions.", "The distance to the next band is the least at one k-point, among the states within 0.1 eV of the edge.", "Values are capped at 50 mₑ. A heavier mass is only rough, and the interpolation's noise can make it far too light.", "Coordinates of k are in the reciprocal axes of the conventional cell.", "The remaining notes are on the crystal's structure and ground state.", "The gap in r²SCAN+rVV10 is typically 20 to 30% too narrow, by our tests."], "caution": "Some of these results are doubtful; see the notes after them.", "structure": {"cell": {"a": 3.493, "b": 13.997, "c": 8.88, "beta": 103.92}, "sites": [["Na", "2e", 0.0243, 0.25, 0.3265], ["C", "2e", 0.3023, 0.25, 0.7515], ["C", "4f", 0.194, 0.1689, 0.9878], ["C", "4f", 0.2605, 0.1647, 0.8403], ["O", "2e", 0.3603, 0.25, 0.6191], ["O", "4f", 0.1902, 0.0017, 0.8471], ["O", "4f", 0.4271, 0.6428, 0.6109], ["O", "4f", 0.4175, 0.061, 0.662], ["N", "2e", 0.1612, 0.25, 0.0629], ["N", "4f", 0.2899, 0.0707, 0.7796], ["H", "4f", 0.1724, 0.1027, 0.0484], ["H", "4f", 0.4594, 0.6477, 0.5055], ["H", "4f", 0.419, 0.5748, 0.6311]], "relaxed_in": "r²SCAN+rVV10", "starting_structure": "a measured one from the Crystallography Open Database"}, "values": {"electron_mass_mₑ": 3.3, "electron_masses_by_direction_mₑ": {"along b": 1.3, "at 3° from the normal to the ab plane": 9.0, "at 3° from a": 25}, "electron_mass_within_layers_mₑ": 13, "electron_density_of_states_mass_mₑ": 5.5, "effective_density_of_conduction_states_at_300_K_per_cm3": 3.2e+20, "conduction_bottom_at": "zone-boundary point k = (0.5, 0, −0.5)", "distance_to_the_next_conduction_band_eV": 0.13, "hole_mass_mₑ": 6.9, "hole_masses_by_direction_mₑ": {"along b": 3.5, "along [10−1]": 7.1, "at 21° from the normal to the bc plane": "over 50"}, "hole_mass_within_layers_mₑ": 14, "hole_density_of_states_mass_mₑ": 11, "effective_density_of_valence_states_at_300_K_per_cm3": 9.8e+20, "valence_top_at": "zone-boundary point k = (0.5, 0, 0)", "distance_to_the_next_valence_band_eV": 0.0}, "ground_state": {"method": "r²SCAN+rVV10", "program": "dft", "energy_above_hull_meV_per_atom": 450, "magnetic_order": "none"}, "notes_on_the_results": {"notes": ["Holes, whose edge lies at the zone-boundary point k = (0.5, 0, 0): 3.51 mₑ along b, 7.12 along [10−1] and 160 at 21° from the normal to the bc plane, with a harmonic mean of 6.94. Within the layers the mass runs from 7.12 mₑ along [10−1] to 160 at 21° from the normal to the bc plane, with a harmonic mean of 13.6, or 12.5 with the heavier counted as 50. Their density-of-states mass, with all bands and valleys, is 11.5 mₑ. At the edge's own wavevector, the next band lies 0.14 eV lower. Among the states within 0.1 eV of the edge, that vertical distance falls to zero.", "HSE06 puts the valence top near k = (0.25, 0.5, −0.5), so the holes' masses may differ from these.", "The remaining notes are on the crystal's structure and ground state.", "Its volume ends 8% smaller than in the measured structure from which it began. The calculation leaves out thermal and zero-point expansion."], "on_the_method": {"known_error": "We have no test on bands as narrow as its electrons' and holes', whose masses depend strongly on the functional, and whose real carriers often hop as small polarons."}}, "run_times": {"this_property": ["r²SCAN+rVV10 single point with band energies, 7 runs (44 atoms, 20 k-points): from 8 s (bands at 2 k-points) to 39 s (bands at 320 k-points) on 16 vCPUs (AMD EPYC), summing to 2.9 min.", "BoltzTraP2, band interpolation and Boltzmann transport (44 atoms, 6 bands, 801 irreducible k-points): 20 s on 4 vCPUs (Intel Xeon).", "Together these used 47 vCPU-minutes."]}}